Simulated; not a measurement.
{"formula": "Mg2CuGa3", "space_group": "Pmm2", "property": "Bader charges", "method": {"name": "r²SCAN, with Bader's analysis of the density", "program": "our DFT code", "known_error": "In our tests on over 100 crystals, our DFT code's and VASP's mean charges of an element differed by 0.01 e in the median, and by about 0.3 e at most, in perchlorates, where our DFT code's match a calculation with all the electrons."}, "notes": ["Sites are numbered by element in the order of the structure's list, and are given only where an element's atoms differ by 0.05 e or more.", "A Bader charge is not an oxidation state: in a salt it's usually smaller, and in an alloy it also counts how the atoms share the space.", "Our own script averages the atoms' charges, and gives any maximum of the density on a bond between two like atoms of a non-metal or metalloid to those atoms.", "Electrons between the atoms, as in an electride, count as an atom's unless the density has a maximum there."], "structure": {"cell": {"a": 3.258, "b": 4.245, "c": 7.436}, "sites": [["Mg", "1a", 0, 0, 0], ["Mg", "1b", 0, 0.5, 0.462], ["Cu", "1c", 0.5, 0, 0.3104], ["Ga", "1c", 0.5, 0, 0.6343], ["Ga", "1d", 0.5, 0.5, 0.1516], ["Ga", "1d", 0.5, 0.5, 0.8132]], "relaxed_in": "r²SCAN", "starting_structure": "a calculated one from the Alexandria database"}, "values": {"mean_charges_e": {"Mg": 1.6, "Cu": -0.86, "Ga": -0.78}, "charges_of_unlike_sites_e": {"Ga1": -0.71, "Ga2": -0.89, "Ga3": -0.74}, "mean_basin_volumes_Å3": {"Mg": 6.4, "Cu": 20.1, "Ga": 23.3}}, "ground_state": {"method": "r²SCAN", "program": "our DFT code", "energy_above_hull_meV_per_atom": 56, "magnetic_order": "none"}, "run_times": {"this_property": ["Our DFT code, r²SCAN single point with Bader charges (6 atoms, 880 k-points): 36 s on 4 vCPUs (AMD EPYC)."]}}